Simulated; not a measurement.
{"formula": "Ga(NH3)F3", "space_group": "Aem2", "property": "surface energy and band edges", "of": {"face": "(1 1 1)", "terminations": ["half a plane of F, with F at 0.88 Å and F at 1.20 Å beneath it as cut", "half a plane of F, with HF at 0.17 Å beneath it as cut"]}, "method": {"name": "r²SCAN+rVV10 on a slab", "program": "dft"}, "notes": ["The cut leaves half of one plane on each side, and a face that ends in a whole plane can have very different values.", "The cut breaks 5.1 Ga–F (1.92 to 1.94 Å) bonds per nm², besides 7.6 H···F (1.86 to 1.98 Å) hydrogen bonds, for the two new faces together.", "The slab's two sides differ, so its energy and stress are their means, and any pair of numbers is in the order of the terminations.", "The slab is bare and stoichiometric. A learned potential (PET-OMat) chose its cut.", "The remaining notes are on the crystal's structure and ground state.", "The gap in r²SCAN+rVV10 is typically 20 to 30% too narrow, by our tests."], "caution": "Some of these results are doubtful; see the notes after them.", "values": {"mean_surface_energy_J_per_m2": null, "ionisation_energy_eV": null, "electron_affinity_eV": null}, "structure": {"cell": {"a": 5.416, "b": 5.428, "c": 9.566}, "sites": [["Ga", "4c", 0.2514, 0.25, 0], ["N", "4c", 0.2022, 0.25, 0.2038], ["H", "4c", 0.0198, 0.25, 0.2319], ["H", "8d", 0.2813, 0.0981, 0.2481], ["F", "4a", 0, 0, 0.4765], ["F", "4b", 0.5, 0, 0.0175], ["F", "4c", 0.2951, 0.25, 0.8087]], "relaxed_in": "r²SCAN+rVV10", "starting_structure": "a measured one from the Crystallography Open Database", "slab": {"atoms": 160, "thickness_A": 17.8, "surface_cell": {"a": 7.67, "b": 11.0, "gamma": 110.5}}}, "ground_state": {"method": "r²SCAN+rVV10", "program": "dft", "energy_above_hull_meV_per_atom": 0, "magnetic_order": "none"}, "notes_on_the_results": {"notes": ["As cut, the slab has an electric field inside, from a polar cut or from charge that passes between its sides, and it wasn't relaxed. Another termination of this face needn't have one. Such a field tilts a slab's levels, and makes its energy depend on its thickness. So its figures are unreliable, and none is given as a value."], "on_the_method": {"known_error": "None applies, since it gives no value."}}, "run_times": {"this_property": ["The learned potential PET-OMat, first guess at the structure, which DFT may not use (16 atoms): 8 s on 4 vCPUs (AMD EPYC).", "The learned potential PET-OMat, screening and relaxations of candidate slabs, 5 runs (at most 128 atoms): from 2.2 min (1 face) to 12 min (12 faces) on 16 vCPUs (AMD EPYC), summing to 26 min.", "r²SCAN+rVV10 relaxation in a fixed cell, 10 runs (9 k-points, cell with vacuum): from 11 s (32 atoms, 8 steps) to 2.2 min (128 atoms, 9 steps) on 16 vCPUs, summing to 10 min.", "r²SCAN+rVV10 single point, 24 runs: from 8 s (48 atoms, 16 k-points, cell with vacuum) to 3.3 min (80 atoms, 80 k-points, cell with vacuum) on 16 vCPUs, summing to 19 min.", "r²SCAN+rVV10 single point, 8 runs: from 11 s (16 atoms, 80 k-points) to 32 s (32 atoms, 42 k-points) on 4 vCPUs (Intel Xeon), summing to 2.7 min.", "r²SCAN+rVV10 single point with band energies, 5 runs (cell with vacuum): from 25 s (48 atoms, 16 k-points, bands at 38 k-points) to 1.9 min (128 atoms, 9 k-points, bands at 20 k-points) on 16 vCPUs, summing to 5.7 min.", "r²SCAN+rVV10 single point with band energies, 2 runs (16 atoms, bands at 1 k-point): 11 s (36 k-points) and 13 s (64 k-points) on 4 vCPUs (Intel Xeon).", "HSE06 single point with band energies (16 atoms, 36 k-points, bands at 3 k-points): 16 s on 16 vCPUs (Intel Xeon).", "HSE06 single point, 4 runs (cell with vacuum): from 18 s (32 atoms, 9 k-points) to 96 s (80 atoms, 4 k-points) on 16 vCPUs, summing to 3.6 min.", "Together these used 18 vCPU-hours.", "These runs were for 9 cuts of its faces together."]}}